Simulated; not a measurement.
{"formula": "Rb2Pd3ZrS6", "space_group": "Fmmm", "property": "electric field gradients and quadrupole couplings", "method": {"name": "r²SCAN", "program": "dft", "known_error": "In our tests on 74 crystals, 83 quadrupole couplings of various elements lay typically 10% from the measured ones, and within 25% four times in five, though small ones can be far off."}, "notes": ["The gradients are for atoms at rest. Vzz is the tensor's principal value of largest size. A coupling is the size of eQVzz/h, for the isotope's tabulated quadrupole moment Q (Stone, IAEA, INDC(NDS)-0833, 2021). A site's number counts its element's sites in the structure's order.", "The remaining notes are on the crystal's structure and ground state.", "The gap in r²SCAN is typically 20 to 30% too narrow, by our tests."], "caution": "Some of these results are doubtful; see the notes after them.", "values": {"sites": {"Rb1": {"Vzz_1e21_V_per_m2": 0.68, "asymmetry": 0.4, "Vzz_axis": "along a", "isotope": "87Rb", "quadrupole_coupling_size_MHz": 2.2, "highest_NQR_line_MHz": 1.13}, "Rb2": {"Vzz_1e21_V_per_m2": 0.88, "asymmetry": 0.07, "Vzz_axis": "along b", "isotope": "87Rb", "quadrupole_coupling_size_MHz": 2.84, "highest_NQR_line_MHz": 1.42}, "Pd1": {"Vzz_1e21_V_per_m2": null}, "Pd2": {"Vzz_1e21_V_per_m2": null}, "Zr": {"Vzz_1e21_V_per_m2": -5.5, "asymmetry": 0.05, "isotope": "91Zr", "quadrupole_coupling_size_MHz": 23.4, "highest_NQR_line_MHz": 7.02}, "S1": {"Vzz_1e21_V_per_m2": -7.78, "asymmetry": 0.29, "isotope": "33S", "quadrupole_coupling_size_MHz": 13.0, "highest_NQR_line_MHz": 6.61}, "S2": {"Vzz_1e21_V_per_m2": -8.11, "asymmetry": 0.26, "isotope": "33S", "quadrupole_coupling_size_MHz": 13.6, "highest_NQR_line_MHz": 6.88}}}, "structure": {"cell": {"a": 9.7, "b": 14.532, "c": 16.763}, "sites": [["Rb", "8f", 0.25, 0.25, 0.25], ["Rb", "8h", 0, 0.1965, 0], ["Pd", "8g", 0.33, 0, 0], ["Pd", "16n", 0.1645, 0, 0.1613], ["Zr", "8i", 0, 0, 0.3328], ["S", "16m", 0, 0.1059, 0.2074], ["S", "32p", 0.1822, 0.1072, 0.396]], "relaxed_in": "r²SCAN", "starting_structure": "a guess, made by putting other elements into another crystal's structure, and relaxing or resizing it with learned potentials"}, "ground_state": {"method": "r²SCAN", "program": "dft", "energy_above_hull_meV_per_atom": 0, "magnetic_order": "none"}, "notes_on_the_results": {"notes": ["In 10²¹ V/m², Vzz comes out as +4.36 (asymmetry 0.91) at Pd1 and +4.35 (asymmetry 0.88) at Pd2. That isn't given as a value, since it's what is left of large parts that cancel, on which our codes have disagreed.", "Where the asymmetry is near 1, Vzz's sign and axis say little."]}, "run_times": {"this_property": ["r²SCAN single point with electric field gradients (24 atoms, 72 k-points): 17 s on 16 vCPUs (Intel Xeon)."]}}